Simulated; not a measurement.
{"formula": "Y4GaC2S", "space_group": "P-6m2", "property": "electric field gradients and quadrupole couplings", "method": {"name": "r²SCAN", "program": "dft", "known_error": "In our tests on 74 crystals, none a known magnet or with a U, 83 quadrupole couplings lay typically 10% from the measured ones, but small ones can be far off, and in four salts with nearly degenerate d orbitals Fe's Mössbauer splittings were mostly 1.6 to 3 times too large."}, "notes": ["The gradients are for atoms at rest. Vzz is the tensor's principal value of largest size. A coupling is the size of eQVzz/h, for the isotope's tabulated quadrupole moment Q (Stone, IAEA, INDC(NDS)-0833, 2021). A site's number counts its element's sites in the structure's order.", "The gradients are those of the magnetic state, whose order, uneven filling of the orbitals or slight distortion can give a site a gradient or an asymmetry that the structure's symmetry forbids. Where it makes a site's atoms differ, the largest is given. An NQR line leaves out the hyperfine field of that order, which would split it."], "caution": "Some of these results are doubtful; see the notes after them.", "structure": {"cell": {"a": 3.656, "c": 14.142}, "sites": [["Y", "2g", 0, 0, 0.3661], ["Y", "2h", "1/3", "2/3", 0.1753], ["Ga", "1a", 0, 0, 0], ["C", "2i", "2/3", "1/3", 0.2702], ["S", "1d", "1/3", "2/3", 0.5]], "relaxed_in": "r²SCAN", "starting_structure": "a calculated one from the Open Quantum Materials Database"}, "values": {"sites": {"Y1": {"Vzz_1e21_V_per_m2": -0.2, "asymmetry": 0.0}, "Y2": {"Vzz_1e21_V_per_m2": 0.55, "asymmetry": 0.0}, "Ga": {"Vzz_1e21_V_per_m2": -17.3, "asymmetry": 0.0, "Vzz_axis": "along c", "isotope": "69Ga", "quadrupole_coupling_size_MHz": 71.5, "highest_NQR_line_MHz": 35.7}, "C": {"Vzz_1e21_V_per_m2": 0.43, "asymmetry": 0.0}, "S": {"Vzz_1e21_V_per_m2": 2.0, "asymmetry": 0.0, "isotope": "33S", "quadrupole_coupling_size_MHz": 3.35, "highest_NQR_line_MHz": 1.68}}}, "ground_state": {"method": "r²SCAN", "program": "dft", "energy_above_hull_meV_per_atom": 112, "magnetic_order": "ferromagnetic", "kind_of_order_is_decided_in_this_method": false}, "notes_on_the_results": {"notes": ["By Löwdin's projections, Ga's p orbital along the axis of Vzz holds 1.05 electrons, and the two across it 0.57 each on average. These counts move charge from anions to cations, so they compare only between sites with like neighbours, and to about 0.03 electron. In our tests such counts followed large changes of a gradient, but not always those of about 10%.", "At Y1, Y2, C and S, a coarser mesh of k-points may change the gradient by up to a quarter, or by 0.04 × 10²¹ V/m² where it is small.", "The remaining notes are on the crystal's structure and ground state.", "The magnetic order is undecided, since a rougher run with opposed spins, which are slight within the atomic spheres, ended near or below parallel spins and wasn't followed up. DFT often gives a metal weak moments that the real one lacks, so this one's may not be real."]}, "run_times": {"this_property": ["r²SCAN single point with electric field gradients, 2 runs (8 atoms, spin-polarised): 34 s (1,445 k-points) and 42 s (2,904 k-points) on 16 vCPUs.", "r²SCAN single point (8 atoms, 784 k-points, spin-polarised): 71 s on 4 vCPUs (AMD EPYC).", "Together these used 25 vCPU-minutes."]}}